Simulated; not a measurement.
{"defect": "a dangling bond on As, backed by three Ga", "passivant": "OH", "place": "1.1 Å into the GaAs from interface 2, the lower (110) face of GaAs under HfO₂", "stack": "HfO₂ on GaAs(110)", "series": ["one dangling bond's passivants (at H110, a dangling bond on As, backed by three Ga) in a stack of HfO₂ on GaAs(110), by the passivant", "OH on the dangling bonds in a stack of HfO₂ on GaAs(110)"], "model": "The clean cell has 217 atoms and is 11.3 × 12.0 Å in the plane. It repeats 16 Å of GaAs and 11 Å of amorphous HfO₂, with no vacuum. The cell is a periodic stack of 16 Å of GaAs(110), at its own r²SCAN lattice in the plane, and 11 Å of amorphous HfO₂, of about 9.7 g/cm³. The channel's two faces have 10 As–Hf, 10 Ga–O, 2 Ga–H and 2 As–H bonds. The film has just enough oxygen to close every shell. The learned potentials NEP89 and PET-MAD melted the film and cooled it over about 160 ps, with restraints that kept the faces' chosen bonds, the layers and a small dipole, and kept it from crystallising. It was chosen from several such quenches for a clean gap and a weak field in the channel, in r²SCAN. r²SCAN made and undid 12 defects in it, to let it settle, and relaxed its atoms and its period. A real interface has many local structures, and this is only one model. Its faces' As was allowed to bond to the film's metal but not to O, which sets a large dipole. One As atom there is threefold. In HSE06 the film's bands, and probably its defects' levels with them, lie 1.1 eV lower against the channel than on a cation-terminated (001) face, and the barrier for electrons is 1.0 eV in place of 2.1.", "method": "Plane-wave PAW DFT in our DFT code, with waves that fade out about a cutoff of 510 eV and end at 561, the one k-point (¼, ¼, ¼) and 0.01 eV of Gaussian smearing. The meta-GGA r²SCAN and the screened hybrid HSE06 each relaxed all the atoms, at a fixed lattice. The learned potential PET-MAD, which knows no charge, relaxed 10 starts of the bare defect and 54 with the passivant, and proposed their forms. Rough neutral single points, and then the relaxed states' orbitals, suggested which charges could be stable with the Fermi level between about -1.6 and 2.4 eV on HSE06's scale below. No charge past ±4 was tried, nor past ±2 in a cell that differs from the clean one only by an O atom or an added H. r²SCAN relaxed the likeliest forms, and any that were built by rule, with the charge +1, 0 or −1 when bare and 0, −1 or −2 with the passivant. In each charge that the passivated one held, it also relaxed any new form among the lowest two that another learned potential found from those forms and 32 or more distortions. For the passivated defect that search had two rounds, whose starts and forms are counted together, repeats included. The second had more and other distortions, and handed up to twice as many forms to r²SCAN. HSE06 relaxed the lowest of them, and further starts. Each charge's lowest state was then solved again with a free spin and a search for lower electronic states. A charge counts only if it stays at the defect, and its periodic images are removed by this study's own solution of Komsa and Pasquarello's model for layered dielectrics. The single points are only of the charges that HSE06 holds. So small a cell can't show a shallow level. A layer's band edges are calculated apart, in the same functional on a k-mesh, and lined up by the potential at its inner atoms. They are the bulk material's, and lack a thin layer's confinement, though a monolayer's are those of the lone sheet. A crystal's have r²SCAN's shift from spin–orbit coupling, which nothing else has, and a glass's lie in the tails of its bands. No energy has vibrations or temperature.", "known_errors": "Against 10 measured activation energies of H₂'s reaction with dangling bonds and of the H's loss, with zero-point terms, HSE06 was 0.35 eV off on average (16% of their size). That missed our marks, but beat predicting no change between like cases. The others' mean misses were: HISS 0.36 eV (17%), r²SCAN 0.39 eV (18%). At the Si and Ge of a channel, its barriers counted from H₂ in the gas were on average 0.33 eV too low (21%), and its energies to free an H atom 0.48 eV too high (18%). Some of the measured barriers count from H₂ dissolved in the oxide, which could move that first error by 0.1 eV (6%) either way. Those are all in Si, SiGe, SiC or SiO₂, and no other material's, passivant's or step's energy was checked. r²SCAN's anharmonic X–H stretches were on average 2.6% from 12 measured ones, some of them on free surfaces. That failed our check, as it did no better between like cases than predicting no change. Against 10 measured levels of dangling bonds at Si and SiC under SiO₂, HSE06 was 0.58 eV off on average (28% of the gap). That failed our check, as it did no better between like cases than predicting no change. On Si its +1/0 levels were on average 0.31 eV too low (28%), and its 0/−1 levels 0.13 eV too high (12%). On SiC those of a C adatom over a second-layer C, which may not be the measured centre, were 2.01 eV too high (62%). Against 46 measured levels of main-group defects in bulk crystals, placed in the middle of such stacks' channels, HSE06 gave a value for 43, and was 0.13 eV off on average (7% of the gap). That missed our marks, but beat predicting no change between like cases. Against 24 measured levels of transition metals placed likewise, HSE06 was 0.18 eV off on average (13% of the gap). That passed our check. Against 9 measured levels in insulators, which are less surely assigned, HSE06 gave a value for 7, and was 0.54 eV off on average (8% of the insulator's calculated gap), mostly too low. That missed our marks, but beat predicting no change between like cases. Against 36 measured valence offsets at insulators, HSE06 was 0.73 eV off on average (36% of their size), mostly too low. That missed our marks, but beat predicting no change between like cases. HSE06's isotropic hyperfine couplings were a median of 22% from 9 measured ones. That missed our marks, but beat predicting no change between like cases. This stack's HSE06 barrier for holes from GaAs into amorphous HfO₂, as a mean over its interfaces, is 0.92 eV (38%) over the median of 3 laboratories' measurements, which span 0.8 eV. This stack's HSE06 barrier for electrons from the valence edge of GaAs into amorphous HfO₂, as a mean over its interfaces, is 1.04 eV (32%) under one laboratory's measurement. A 4×4 k-mesh moved r²SCAN's formation energies of seven defects by up to 0.03 eV (about 1%) in a stack on Si that is 12 Å wide, and a Si vacancy's by 0.18 eV (about 5%) in one of 11 Å. The search for forms had one round unless the method says two, and it can miss a lower one, above all in a glass. After one round, a harder search put some charge over 0.1 eV lower in r²SCAN in 18 of 70 random defects, by 0.55 eV on average (19% of those formation energies) and up to 1.3. After two, a third round did so in 8 of 50 others, by 0.47 eV on average (23% of those formation energies) and up to 1.0. A state with fewer than two unpaired electrons had our DFT code's light search for lower electronic states, and its standard one lowered none of 180 such states. In 139 defects, VASP's r²SCAN levels on the same structures differed by 0.02 eV on average (0.8% of the first layer's HSE06 gap). In 73 cases drawn at random, a wider search from another seed found a passivated form over 0.1 eV lower in r²SCAN for 21, by up to 3.44 eV (74% of its binding energy). In 69 cases, VASP's r²SCAN binding energy on the same structures differed by 0.03 eV on average (0.5%).", "notes": ["The stack was built round an H atom at this site, so a larger passivant may have less room than one that was there as the insulator grew.", "In each charge the search preferred forms in which the passivant stays as a cap on that atom. One with other bonds can be lower.", "In HSE06 the passivant isn't only a cap, as it also bonds to other atoms: in charge 0, Hf198. Such a charge's energies aren't those of one bond.", "In HSE06's charge −1 the passivant has left the defect's own atoms, and bonds to Hf140 and Hf198.", "In HSE06's charge −2 the passivant has left the defect's own atoms, and bonds to Hf140 and Hf198.", "Where a charge has rebonded, that goes into its binding and reaction energies too.", "At a level outside the gap of GaAs, one of the two charges would in time give its carrier to those bands. It stays at the defect here, since this thin cell's gap is wider or its own atoms hold it.", "With the passivant: In HSE06's charge −1 and −2 every held start rebonded, so that the defect left the site at which it was made, or spread into the glass. A level to a charge that stayed includes that rearrangement, which needn't be undone when the carrier returns.", "With the passivant: The defect may have further levels in its own layer's wider gap, since a charge whose orbital lies in the bands of GaAs can't be kept on it here.", "With the passivant: In charge 0 it lies 0.2 Å into the amorphous HfO₂ from interface 2, the lower (110) face of GaAs under HfO₂.", "With the passivant: In charge −1 it lies 0.9 Å into the amorphous HfO₂ from interface 2, the lower (110) face of GaAs under HfO₂.", "With the passivant: In charge −2 it lies 1.0 Å into the amorphous HfO₂ from interface 2, the lower (110) face of GaAs under HfO₂."], "conventions": "Edges, levels and orbitals count from each functional's own valence edge of GaAs, where that layer comes nearest to the bare defect. A built-in field makes that edge vary with depth, which moves any energy that changes the charge. A binding energy is what it takes to remove the passivant, and a reaction energy is negative where passivation gives energy off. An energy at an edge or at mid-gap has the Fermi level there in GaAs, and each defect in its lowest held charge. Atoms keep their numbers in the clean stack, added ones follow those, and z runs across the layers. Each near atom is at its periodic image nearest the defect, so a bond may cross the cell's edge. An IAO charge is an atom's charge in our DFT code's intrinsic atomic orbitals.", "band_edges_eV": {"HSE06": {"GaAs": {"valence": 0.0, "conduction": 1.25}, "amorphous HfO₂": {"valence": -3.11, "conduction": 2.44}}, "HISS": {"GaAs": {"valence": 0.0, "conduction": 1.62}, "amorphous HfO₂": {"valence": -3.54, "conduction": 2.82}}, "TASK": {"GaAs": {"valence": 0.0, "conduction": 1.56}, "amorphous HfO₂": {"valence": -2.75, "conduction": 2.57}}, "r²SCAN": {"GaAs": {"valence": 0.0, "conduction": 0.85}, "amorphous HfO₂": {"valence": -2.57, "conduction": 1.87}}, "G₀W₀ from HSE06, in the bulk crystal, on HSE06's scale, with no like correction to the defect's levels": {"known_error": "G₀W₀'s edges aren't shown to be better than the hybrids'. It has no vertex terms or vibrations, its gap of Si is 1.41 eV, or 26% over the 1.12 measured at room temperature, and a start from r²SCAN made seven crystals' gaps 6 to 15% narrower.", "GaAs": {"valence": -0.58, "conduction": 0.91}}}, "binding_energy_eV": {"against a free OH radical": {"with both in charge 0": {"HSE06": 3.04, "HISS": 3.05, "r²SCAN": 3.18}, "with both in charge −1": {"HSE06": 3.48, "HISS": 3.67, "r²SCAN": 3.79}, "at the valence edge": {"HSE06": 3.36, "HISS": 3.35, "r²SCAN": 3.79}, "at mid-gap": {"HSE06": 3.83, "HISS": 4.0, "r²SCAN": 4.14}, "at the conduction edge": {"HSE06": 4.45, "HISS": 4.81, "r²SCAN": 4.56}}}, "reaction_energy_at_mid-gap_eV": {"exchanging atoms with O₂ molecules and H₂ molecules": {"HSE06": -3.44, "HISS": -3.77, "r²SCAN": -3.69}, "from H₂O, giving off 1/2 H₂": {"HSE06": -0.82, "HISS": -1.01, "r²SCAN": -1.2}}, "effect on the gap of GaAs": {"bare, it has a deep level in the gap; with the passivant, it has a deep level in the gap, with a charge that has rebonded": ["HSE06", "HISS", "TASK"], "bare, it has the charge −1 across the gap, as a fixed charge or an ionised acceptor; with the passivant, it has a deep level in the gap, with a charge that has rebonded": ["r²SCAN"]}, "lowest_held_charges_as_the_Fermi_level_rises_through_that_gap": {"bare": {"HSE06": ["0", "−1"], "HISS": ["0", "−1"], "TASK": ["0", "−1"], "r²SCAN": ["−1"]}, "passivated": {"HSE06": ["−1", "−2"], "HISS": ["−1", "−2"], "TASK": ["−1", "−2"], "r²SCAN": ["−1", "−2"]}}, "charge_transition_levels_eV": {"bare": {"+1/0": {"HSE06": -0.59, "HISS": -0.61, "TASK": -0.85, "r²SCAN": -0.87}, "0/−1": {"HSE06": 0.12, "HISS": 0.33, "TASK": 0.04, "r²SCAN": -0.07}}, "passivated": {"0/−1": {"HSE06": -0.32, "HISS": -0.3, "TASK": -0.7, "r²SCAN": -0.68}, "−1/−2": {"HSE06": 0.28, "HISS": 0.49, "TASK": 0.22, "r²SCAN": 0.08}}}, "agreement_of_the_functionals": {"spread_of_the_binding_energy_at_mid-gap": "0.31 eV, or 8% of HSE06's binding energy", "all_give_the_reaction_with_the_elements_one_sign": true}, "bare_at_mid-gap_in_HSE06": [{"charge": "−1", "net_spin_moment_mu_B": 0, "atoms": [{"atom": "As12", "bonds_angstrom": {"Ga11": 2.421, "Ga10": 2.425, "Ga21": 2.456}, "bond_angles_degrees": [96.4, 103.7, 107.7], "iao_charge": -0.27, "iao_charge_in_the_clean_stack": -0.05}], "largest_move_of_a_host_atom_angstrom": {"within 5 Å": 0.5, "beyond": 0.08}, "localised_orbitals": [{"eV": -0.4, "spin": "both", "filling": 1.0, "share_on_the_near_atoms": 0.51, "largest_shares": {"As12": 0.2, "As9": 0.1, "Ga10": 0.05, "As22": 0.03}}], "included_correction_for_periodic_images_eV": 0.06}], "passivated_in_HSE06": [{"charge": "0", "net_spin_moment_mu_B": 0, "atoms": [{"atom": "O218", "bonds_angstrom": {"H219": 0.971, "As12": 1.9, "Hf198": 2.377}, "bond_angles_degrees": [104.3, 107.4, 142.2], "iao_charge": -0.71}, {"atom": "H219", "bonds_angstrom": {"O218": 0.971}, "iao_charge": 0.38}, {"atom": "As12", "bonds_angstrom": {"O218": 1.9, "Ga10": 2.479, "Ga11": 2.5, "Ga21": 2.588}, "bond_angles_degrees": [87.9, 102.7, 112.8, 113.0, 117.2, 124.0], "iao_charge": 0.34, "iao_charge_in_the_clean_stack": -0.05}], "new_bonds_angstrom": {"As12–O218": 1.9, "Hf198–O218": 2.38, "O218–H219": 0.97}, "largest_move_of_a_host_atom_angstrom": {"within 5 Å": 0.27, "beyond": 0.11}, "localised_orbitals": [{"eV": 1.69, "spin": "both", "filling": 0.0, "share_on_the_near_atoms": 0.58, "largest_shares": {"As12": 0.24, "O218": 0.09, "Ga21": 0.08, "As32": 0.05}}], "included_correction_for_periodic_images_eV": -0.01}, {"charge": "−1", "net_spin_moment_mu_B": 1, "atoms": [{"atom": "O218", "bonds_angstrom": {"H219": 0.959, "Hf198": 2.106, "Hf140": 2.3}, "bond_angles_degrees": [98.4, 121.4, 122.6], "iao_charge": -0.77}, {"atom": "H219", "bonds_angstrom": {"O218": 0.959}, "iao_charge": 0.37}, {"atom": "As12", "bonds_angstrom": {"Ga11": 2.438, "Ga21": 2.46, "Ga10": 2.486}, "bond_angles_degrees": [107.4, 114.3, 117.4], "iao_charge": -0.02, "iao_charge_in_the_clean_stack": -0.05}], "new_bonds_angstrom": {"Hf140–O218": 2.3, "Hf198–O218": 2.11, "O218–H219": 0.96}, "largest_move_of_a_host_atom_angstrom": {"within 5 Å": 0.39, "beyond": 0.16}, "hirshfeld_spins": {"As12": 0.63}, "hyperfine_couplings_MHz": [{"atom": "As12", "isotope": "As-75", "isotropic": 174.2, "principal_values": [-50.4, -48.1, 621.0]}, {"atom": "As22", "isotope": "As-75", "isotropic": 31.1, "principal_values": [9.0, 10.5, 73.7]}, {"atom": "Ga10", "isotope": "Ga-69", "isotropic": -62.9, "principal_values": [-70.4, -68.6, -49.6]}, {"atom": "As32", "isotope": "As-75", "isotropic": 28.9, "principal_values": [11.9, 13.1, 61.8]}], "localised_orbitals": [{"eV": 0.74, "spin": "down", "filling": 0.0, "share_on_the_near_atoms": 0.7, "largest_shares": {"As12": 0.52}}], "included_correction_for_periodic_images_eV": 0.01}, {"charge": "−2", "net_spin_moment_mu_B": 0, "atoms": [{"atom": "O218", "bonds_angstrom": {"H219": 0.959, "Hf198": 2.098, "Hf140": 2.266}, "bond_angles_degrees": [99.7, 122.4, 126.5], "iao_charge": -0.76}, {"atom": "H219", "bonds_angstrom": {"O218": 0.959}, "iao_charge": 0.38}, {"atom": "As12", "bonds_angstrom": {"Ga11": 2.421, "Ga21": 2.423, "Ga10": 2.435}, "bond_angles_degrees": [98.6, 104.7, 107.2], "iao_charge": -0.24, "iao_charge_in_the_clean_stack": -0.05}], "new_bonds_angstrom": {"Hf140–O218": 2.27, "Hf198–O218": 2.1, "O218–H219": 0.96}, "largest_move_of_a_host_atom_angstrom": {"within 5 Å": 0.42, "beyond": 0.18}, "included_correction_for_periodic_images_eV": 0.17, "near_atoms_angstrom": {"As12": [0.08, -0.71, 1.08], "H219": [0.8, 0.78, -1.36], "O218": [0.82, 0.06, -2.0], "Ga10": [1.59, 1.19, 1.35], "O161": [-1.37, -2.0, -1.24], "Hf198": [-0.92, -0.85, -2.73], "O108": [3.0, 0.83, -0.06], "O138": [-1.64, 1.03, -2.51], "As9": [0.05, 3.08, 0.83], "Ga11": [1.39, -2.72, 1.4], "Ga21": [-1.2, -0.78, 3.14], "O105": [-3.64, 0.72, -0.38], "Hf152": [3.68, -1.02, -0.61], "O109": [2.71, -2.83, -0.15], "O126": [0.75, -1.54, -3.73], "Hf113": [-0.82, 2.66, -3.35], "Hf140": [2.12, -0.05, -3.85], "O186": [0.86, 3.51, -2.69], "Hf200": [-3.65, 1.71, -2.18], "O204": [0.46, 1.23, -4.42], "As22": [2.94, 1.22, 3.37], "O153": [-2.49, 3.36, -2.25]}}], "hydrogen's_vibrations_in_r²SCAN": {"charge": "−2", "stretches_with_only_that_bond's_atoms_moving_per_cm": [{"bond": "O218–H219", "length_angstrom": 0.963, "with_H": {"harmonic": 3772, "anharmonic_fundamental": 3587}, "with_D": {"harmonic": 2746, "anharmonic_fundamental": 2648}}]}, "higher_forms_with_the_passivant": {"charge 0": {"r²SCAN": [{"eV_higher": 0.31, "net_spin_moment_mu_B": 0, "new_bonds_angstrom": {"As12–O218": 1.81, "O218–H219": 0.99}}]}}, "run_times": ["r²SCAN relaxation in our DFT code, 6 runs (216 to 217 atoms): 142 to 659 s each on 16 vCPUs (AMD EPYC, Intel Xeon).", "search of the defect's forms with the learned potential PET-MAD, 3 runs (216 to 218 atoms): 240 to 492 s each on 16 vCPUs (AMD EPYC).", "r²SCAN single point with a search for lower states in our DFT code, 4 runs (216 to 217 atoms): 215 to 704 s each on 32 vCPUs (AMD EPYC, Intel Xeon).", "r²SCAN rough single points on the proposed forms in our DFT code, 3 runs (216 to 218 atoms): 153 to 370 s each on 16 vCPUs (AMD EPYC, Intel Xeon).", "r²SCAN relaxation in our DFT code, 3 runs (216 atoms): 302 to 661 s each on 32 vCPUs (AMD EPYC, AMD EPYC 9755, Intel Xeon).", "HSE06 relaxation in our DFT code, 4 runs (216 to 217 atoms): 416 to 2,425 s each on 32 vCPUs (AMD EPYC, Intel Xeon).", "HSE06 single point with a search for lower states in our DFT code, 7 runs (216 to 218 atoms): 65 to 76 s each on one H100.", "HISS single point with a search for lower states in our DFT code, 6 runs (216 to 218 atoms): 81 to 94 s each on one H100.", "HISS single point with a search for lower states in our DFT code (217 atoms): 97 s on one H200.", "TASK single point with a search for lower states in our DFT code, 6 runs (216 to 218 atoms): 19 to 22 s each on one H100.", "TASK single point with a search for lower states in our DFT code (217 atoms): 24 s on one H200.", "r²SCAN relaxation in our DFT code, 12 runs (218 atoms): 14 to 39 s each on one H100.", "relaxations with a learned potential, and not DFT, 6 runs (218 atoms): 4 to 8 s each on one shared H100.", "r²SCAN single point with a search for lower states in our DFT code, 3 runs (218 atoms): 19 to 20 s each on one H100.", "HSE06 relaxation in our DFT code, 3 runs (218 atoms): 26 to 43 s each on one H100.", "r²SCAN displacements of hydrogen in our DFT code (218 atoms): 987 s on 16 vCPUs (AMD EPYC 9755)."]}